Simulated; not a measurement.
{"formula": "SrAgGe", "space_group": "P-6m2", "property": "relaxed structure and formation energy", "method": {"name": "r²SCAN", "program": "dft", "known_error": "On alloys and other crystals with few anions or none in our tests, it missed measured formation enthalpies by 0.05 eV per atom and volumes by 1.5% on average. Its competing phases and elements may have used any of our builds. Put on one zero, their energies agreed within 0.13 meV per atom in nine of ten, but about one magnetic run in fifty ended in another state."}, "notes": ["The hull is built from a list of measured and predicted phases of these elements, in the same method. Most of those were relaxed by a learned potential and then loosely by DFT, which in a few left the potential's cell as it was.", "In our tests the cohesive energies of 22 transition metals missed by 0.4 eV per atom on average, and a compound carries its elements' errors in proportion.", "The states at the Fermi level are averaged over about 0.1 eV.", "The formation energy is relative to fcc Sr (ferromagnetic in r²SCAN, unlike the real metal; the moments lower that metal by about 8 meV per Sr atom), fcc Ag and diamond Ge."], "values": {"formation_energy_eV_per_atom": -0.473, "energy_above_hull_meV_per_atom": 31, "cohesive_energy_eV_per_atom": 3.32, "band_gap_eV": 0.0, "states_at_fermi_level_per_eV_per_atom": 0.36, "unenhanced_sommerfeld_coefficient_mJ_per_K2_per_mol_of_atoms": 0.86, "density_g_per_cm3": 5.97, "volume_Å3_per_atom": 24.85, "magnetic_order": "none", "dimensions_of_bonding": 3, "is_polar": false, "nearest_neighbours_Å": {"Ag–Ge": 2.68, "Sr–Ge": 3.34}, "neighbours": {"Sr": "6 Ge at 3.34 Å and 6 Ag at 3.34 Å", "Ag": "3 Ge at 2.68 Å and 6 Sr at 3.34 Å", "Ge": "3 Ag at 2.68 Å and 6 Sr at 3.34 Å"}, "shortest_distances_of_other_pairs_Å": {"Sr–Sr": 4.0, "Ag–Ag": 4.0, "Ge–Ge": 4.0}, "lowest_mixture_of_other_formulas": [{"formula": "Sr3AgGe3", "space_group": "C2/m", "share_of_atoms": 0.467, "formation_energy_eV_per_atom": -0.635, "structure_is_from": "our own calculations"}, {"formula": "SrAg5", "space_group": "P6/mmm", "share_of_atoms": 0.267, "formation_energy_eV_per_atom": -0.181, "structure_is_from": "the Materials Project"}, {"formula": "Sr2AgGe3", "space_group": "Fmmm", "share_of_atoms": 0.267, "formation_energy_eV_per_atom": -0.6, "structure_is_from": "OQMD"}], "energy_above_that_mixture_meV_per_atom": 31}, "structure": {"cell": {"a": 4.639, "c": 4}, "sites": [["Sr", "1a", 0, 0, 0], ["Ag", "1d", "1/3", "2/3", 0.5], ["Ge", "1f", "2/3", "1/3", 0.5]], "relaxed_in": "r²SCAN", "before_relaxation": {"source": "a calculated one from the Alexandria database", "space_group": "P-6m2", "cell": {"a": 4.744, "c": 3.843}, "sites": [["Sr", "1a", 0, 0, 0], ["Ag", "1d", "1/3", "2/3", 0.5], ["Ge", "1f", "2/3", "1/3", 0.5]]}}, "notes_on_the_results": {"notes": ["DFT reaches this structure both by itself and after a learned potential has taken the relaxation's first steps. No distortion of lower symmetry was looked for, except any that an order of spins or orbitals brings, so the crystal may be unstable against one.", "Another structure of this formula, one built by analogy with a form of EuAuGe, in space group Imm2, lies 27 meV per atom below the crystal. That structure has a formation energy of −0.500 eV per atom and 23.9 Å³ per atom, and is listed with 6 atoms in its primitive cell. On its own mesh of k-points, that structure's gap is zero in r²SCAN.", "The relaxed crystal is itself among the listed phases, one from Alexandria.", "No lower state came from starting with parallel spins."]}, "run_times": {"relaxation_and_ground_state": ["The learned potential PET-MAD, first guess at the structure, which DFT may not use (3 atoms): 12 s on 4 vCPUs (AMD EPYC).", "r²SCAN single point, 5 runs (3 atoms): from 5 s (576 k-points, light settings) to 9 s (150 k-points, spin-polarised) on 4 vCPUs, summing to 35 s.", "r²SCAN relaxation, 4 runs (3 atoms): from 9 s (252 k-points, 4 steps) to 19 s (3,332 k-points, 5 steps) on 4 vCPUs, summing to 54 s.", "r²SCAN single point with band energies (3 atoms, 810 k-points, bands at 234 k-points): 16 s on 4 vCPUs (AMD EPYC).", "Together these used 7.8 vCPU-minutes."]}}